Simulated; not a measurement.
{"formula": "LaY5Au6", "space_group": "Cmmm", "property": "plasma frequency and Fermi velocity", "method": {"name": "r²SCAN", "program": "The DFT code and BoltzTraP2 26.3.1", "known_error": "In our tests on 28 metals, its plasma frequencies missed the measured ones by 13% in the median and were mostly too high, most of all in the magnets Fe and FeSn, at 1.7 and 2.6 times the measured."}, "notes": ["BoltzTraP2 interpolated the bands from 2290 irreducible k-points. The sums over the Fermi surface are at 300 K, without spin–orbit coupling. The plasma frequency is Drude's, unscreened. All electrons are taken to have one mean free path λ, which isn't calculated. Correlations that make electrons heavier are left out."], "structure": {"cell": {"a": 5.103, "b": 15.405, "c": 7.234}, "sites": [["La", "2a", 0, 0, 0], ["Y", "2d", 0, 0, 0.5], ["Y", "4i", 0, 0.3322, 0], ["Y", "4j", 0, 0.3343, 0.5], ["Au", "4l", 0, 0.5, 0.2674], ["Au", "8n", 0, 0.173, 0.2551]], "relaxed_in": "r²SCAN", "starting_structure": "a calculated one from the Alexandria database"}, "values": {"plasma_frequency_eV": 4.41, "rms_fermi_velocity_1e5_m_per_s": 5.65, "resistivity_times_mean_free_path_1e-16_ohm_m2": 15.0, "lowest_plasma_frequency_eV": 4.35, "highest_plasma_frequency_eV": 4.53, "resistivity_times_mean_free_path_along_best_axis_1e-16_ohm_m2": 14.3, "resistivity_times_mean_free_path_along_worst_axis_1e-16_ohm_m2": 16.1}, "ground_state": {"method": "r²SCAN", "program": "dft", "energy_above_hull_meV_per_atom": 55, "magnetic_order": "none"}, "notes_on_the_results": {"notes": ["The plasma frequency is 4.53 eV along b, 4.36 along a and 4.35 along c, with a root mean square of 4.41. On their own k-mesh, these sums have 0.55 states per eV and atom at the Fermi level.", "The resistivity times λ is 14.3 × 10⁻¹⁶ Ω m² along b, 14.8 along a and 16.1 along c, with a harmonic mean of 15.0."]}, "run_times": {"this_property": ["r²SCAN single point with band energies, 11 runs (12 atoms, 160 k-points): from 13 s (bands at 60 k-points) to 52 s (bands at 847 k-points) on 16 vCPUs, summing to 5.2 min.", "BoltzTraP2, band interpolation and Boltzmann transport, 5 runs (12 atoms): from 3 s (10 bands, 60 irreducible k-points) to 45 s (11 bands, 2,290 irreducible k-points) on 4 vCPUs (Intel Xeon), summing to 67 s.", "Together these used 88 vCPU-minutes."]}}